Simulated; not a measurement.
{"formula": "Lu2Si2O7", "space_group": "C2/m", "property": "point defect", "of": {"defect": "Mg on Lu's site"}, "method": {"name": "DD-RSH-CAM supercell at one k-point, with the atoms relaxed from where r²SCAN left them after a search in PBEsol, and corrected for its size, with r²SCAN's changes of energy in a larger supercell of 132 atoms", "program": "VASP 6.6.1, with our DFT code for the band gap and the permittivities, and pydefect 0.10.1 for the correction", "known_error": "Four deep acceptors' levels were 0.4 to 1.2 eV deeper than measured; those tests had no larger supercell and no relaxation in the hybrid."}, "notes": ["Charges from +3 to −1 were calculated, in a supercell of 66 atoms whose images lie 9.5 Å apart. There, at one mean-value k-point, away from Γ, VASP relaxed 31 defect structures with PBEsol, and then, with r²SCAN, the best at each charge that the defect held. A relaxation stops, often at its first step in the second functional, once it is predicted to gain under 4 meV more in the first or 8 meV in the second, and that gain is counted. One that runs out of steps may have up to 50 meV left. The size correction (after Kumagai and Oba) uses a static permittivity of 7.8 to 9.3 by axis.", "This Mg has no valence electron left to give once the defect's charge is −1, so at +3 the further holes are on the host's atoms, some of which may have formed a new bond. Only the nearest neighbours are listed, so longer bonds may be left out.", "In our tests on nine oxides of Zn, Cd or main-group metals, DD-RSH-CAM's gap was always wider than the measured one, by 0.7 eV on average. So this gap may be too wide, and levels may lie nearer one edge or both than is given.", "The remaining notes are on the crystal's structure and ground state.", "The gap in r²SCAN is typically 20 to 30% too narrow, by our tests."], "caution": "Some of these results are doubtful; see the notes after them.", "structure": {"cell": {"a": 6.758, "b": 8.831, "c": 4.727, "beta": 102.09}, "sites": [["Lu", "4g", 0, 0.3076, 0], ["Si", "4i", 0.22, 0, 0.4113], ["O", "2c", 0, 0, 0.5], ["O", "4i", 0.3846, 0, 0.7153], ["O", "8j", 0.2362, 0.1515, 0.2197]], "relaxed_in": "r²SCAN", "starting_structure": "a measured one from the Crystallography Open Database"}, "values": {"host_band_gap_eV": 8.55, "stable_charges": null, "transition_levels": [{"charges": "+3/+2", "above_valence_band_eV": 0.07, "below_conduction_band_eV": 8.47}, {"charges": "+2/0", "above_valence_band_eV": null, "below_conduction_band_eV": null}, {"charges": "0/-1", "above_valence_band_eV": 2.46, "below_conduction_band_eV": 6.09}], "capture_of_a_carrier": {"charge_before": 0, "captures": "electron", "zero_phonon_line_eV": 6.09, "relaxation_energy_eV": 1.74, "mean_phonon_energy_meV": 75, "huang_rhys_factor": 23.2, "classical_barrier_to_nonradiative_capture_eV": 2.73, "emission_peak_if_radiative_eV": 4.35, "emission_width_at_300_K_eV": 0.9}}, "ground_state": {"method": "r²SCAN", "program": "our DFT code", "energy_above_hull_meV_per_atom": 0, "magnetic_order": "none"}, "notes_on_the_results": {"notes": ["VASP then relaxed the perfect cell and six of the defect's structures in DD-RSH-CAM, on the same lattice. The perfect cell's atoms moved by up to 0.02 Å, which gained 0.19 eV, and the defect's structures were given the same moves beforehand. The valence-band top is the perfect cell's highest level, moved by r²SCAN's step from its k-point to the true top. The gap of 8.55 eV is DD-RSH-CAM's by our DFT code on r²SCAN's structure, less the 0.02 eV by which relaxing narrowed it at the cell's k-point. DD-RSH-CAM's share of exact exchange falls from 100% at short range to 32% at long range, which is the inverse of the crystal's electronic permittivity, and is half way between at 0.3 Å.", "At a charge of +1 it was run only without spin, between two states that have spin. So a lower state there may have been missed, and the level that skips it isn't settled.", "With r²SCAN, VASP also relaxed the states that are stable or nearly so in a larger supercell, of 132 atoms whose images lie 12.6 Å apart, and corrected them likewise. That changed their energies by −0.02 eV at 0 and 0.00 eV at −1. DD-RSH-CAM wasn't run in that cell, and its energies at those charges are given the same changes.", "As the Fermi level rises through the gap, the defect's charge seems to go from +3 to +2, then 0, then −1. (+3/+2) lies 0.07 eV above the valence-band top and 8.47 eV below the conduction-band bottom. (+2/0) isn't settled, and came out 1.80 eV above the valence-band top and 6.74 eV below the conduction-band bottom. It takes more than one electron at once (negative U), and there the charge +1 lies 0.24 eV higher. (0/−1) lies 2.46 eV above the valence-band top and 6.09 eV below the conduction-band bottom.", "Counting from the valence-band top, the study from r²SCAN's energies, in HSE06's gap of 6.5 eV, has (0/−1) at 1.60 eV. That puts (0/−1) 4.94 eV below HSE06's conduction-band bottom. That study's energy at a charge of 0 isn't plain r²SCAN's, whose self-interaction tends to spread a carrier. The trapped hole's energy is taken from its orbital, as calculated in the same structure without that carrier.", "At a charge of −1, it has 6 O at 2.12 to 2.27 Å, where Lu had 6 O at 2.20 to 2.28 Å. At a charge of 0, with one unpaired electron and 83% of the atoms' spin on one O, it has 6 O at 2.03 to 2.34 Å, where Lu had 6 O at 2.20 to 2.28 Å. At a charge of +2, with one unpaired electron and 95% of the atoms' spin on two O, it has 5 O at 1.94 to 2.18 Å, where Lu had 6 O at 2.20 to 2.28 Å (of which 1 O is now 3.17 Å away), and lies 0.6 Å off the site, and one O atom has moved 2.1 Å off its site. At a charge of +3, it has 5 O at 1.93 to 2.25 Å, where Lu had 6 O at 2.20 to 2.28 Å (of which 2 O are now 2.90 to 3.12 Å away), and lies 1.1 Å off the site, and one O atom has moved 2.0 Å off its site.", "At a charge of +1 it can rearrange, but the best such structure that was found misses being stable by 0.24 eV where it comes nearest: it has 6 O at 2.03 to 2.41 Å, where Lu had 6 O at 2.20 to 2.28 Å, and lies 0.4 Å off the site, and one O atom has moved 1.2 Å off its site.", "The defect's own relaxation in DD-RSH-CAM gained 0.37 eV at +3, 0.84 eV at +2, 0.15 eV at +1, 0.92 eV at 0 and 0.01 eV at −1. With self-interaction taken out, the study in r²SCAN traps a hole 1.60 eV from the valence-band top, at a charge of 0. Methods can differ by half an eV or more on such a carrier, even on one structure.", "At a charge of 0 the defect can capture an electron from the conduction-band bottom, which frees 6.09 eV. The atoms then move, by 3.3 amu^½ Å in mass-weighted distance, and give 1.74 eV to phonons, so the emission peaks at 4.35 eV. Of that relaxation, 0.42 eV is the correction for the cell's size, mostly for the ions' polarisation beyond it. The motion and its forces are only those within the cell. By the forces that set off that motion, the phonons' mean energy is 75 meV, and so the Huang–Rhys factor is 23. That makes the band 0.85 eV wide at half its height in the cold, and 0.90 eV at 300 K. The two states' parabolas cross 2.7 eV up, which is the classical barrier to capture without light. Any error in DD-RSH-CAM's gap passes into these energies. Stiff modes rule the phonons' mean energy, so the Huang–Rhys factor is a lower bound. This hybrid's light wasn't checked against measurement.", "At a charge of 0 at least one starting structure didn't settle, or rearranged the whole cell, and is left out. That near the valence-band top, and at so high a charge, (+3/+2) may not lie in the gap at all, given the error of the correction for the cell's size.", "No starting structure put a second hole into the first one's distortion, so a state with two may lie lower than any here, which would deepen its level or add one."]}, "run_times": {"this_property": ["Our DFT code, r²SCAN DFPT permittivity and Born charges with their ground state (11 atoms, 75 k-points, further k-points of its own for the field's response): 10 s on 16 vCPUs (AMD EPYC).", "Our DFT code, RPA@r²SCAN dielectric matrix at one q-point with its ground state (11 atoms, 5 k-points, 1,238 empty bands, 150 eV screening cutoff): 14 s on 16 vCPUs (AMD EPYC).", "Our DFT code, DD-RSH-CAM single point (11 atoms, 36 k-points): 29 s on 16 vCPUs (AMD EPYC).", "Our DFT code, DD-RSH-CAM's screened stand-in single point with band energies (11 atoms, 36 k-points, bands at 4 k-points): 48 s on 16 vCPUs (AMD EPYC).", "Our DFT code, r²SCAN single point (11 atoms, 75 k-points): 6 s on 4 vCPUs (Intel Xeon 6975P-C).", "Our DFT code, HSE06 single point with band energies (11 atoms, 36 k-points, bands at 4 k-points): 41 s on 16 vCPUs (AMD EPYC).", "Our DFT code, r²SCAN single point with band energies (11 atoms, 144 k-points, bands at 4 k-points): 12 s on 4 vCPUs (AMD EPYC).", "Our DFT code, r²SCAN DFPT Γ-point phonons, permittivity and Born charges with their ground state (11 atoms, 75 k-points, further k-points of its own for the field's response): 27 s on 16 vCPUs (AMD EPYC).", "pydefect, finite-size charge corrections, 47 runs: 2 to 4 s each on 4 vCPUs, summing to 1.7 min.", "Its runs, timed or not, include those on the perfect crystal, and the semilocal search for the defect's structures."]}}